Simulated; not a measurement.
{"property": "adsorption energy", "adsorbate": "H2Se", "adsorbate_name": "hydrogen selenide", "adsorbate_formula": "H2Se", "surface": "α-quartz SiO₂(0001) with 9.7 geminal silanols per nm²", "series": ["Adsorption of the hydrides of Ge, As, Se and Br on α-quartz SiO₂(0001) with 9.7 geminal silanols per nm², changing the element", "Adsorption of the hydrides of group 16 on α-quartz SiO₂(0001) with 9.7 geminal silanols per nm², changing the element", "Adsorption of H2Se on hydroxylated SiO₂, changing its form and face"], "definition": "The energy of the slab with one adsorbate, less those of the relaxed clean slab and the free adsorbate, so that a negative one means binding. It has no zero-point, thermal or spin–orbit term.", "method": "Plane-wave PAW DFT, with a dipole correction and Gaussian smearing of 0.01 eV, extrapolated to none. r²SCAN+rVV10 relaxed the slabs at a cutoff of 570 eV with the Γ point. rev-vdW-DF2, RPBE-D3, HSE06-D3 and ωB97M-V are self-consistent single points on those structures, at 510 eV (570 for ωB97M-V). D3 is the dftd3 library's, with zero damping for RPBE and Becke–Johnson damping for HSE06. The free adsorbate is in a box, at Γ. The DFT code's cutoffs are the middle of a smooth edge, and its single points have its search for lower electronic states. The slab's runs have no spin, and that with the adsorbate was tested for a magnetic state.", "slab": "The slab was cut from the bulk crystal, with five planes of Si. Its lowest layers are held at the bulk's places, and their cut bonds are capped with OH. Its top was annealed with the learned potential PET-MAD-S 1.6, and r²SCAN+rVV10 then chose among several forms. Its cell has 35 Si, 84 O and 28 H, and one adsorbate on one side, which is 0.70 per nm².", "search": "The learned potential PET-MAD with D3 proposed poses from 80 starts and 24 further moves. DFT took a few steps in 10 trials, and went on to relax 4. The search was for the whole molecule, and didn't look for its reactions, whose products may lie much lower. Starts were put in contact, so a barrier may lie between the gas and a structure here.", "known_errors": "Against 14 measured energies of small molecules on hydroxylated silica, r²SCAN+rVV10 failed our check. It missed them by 0.51 eV on average (95% of their mean), mostly binding too strongly, and changes between like cases by 0.30 eV (326%). The other methods' errors in the energies were 83% in rev-vdW-DF2, 78% in RPBE-D3, 101% in HSE06-D3 and 93% in ωB97M-V. All but one of those cases set a powder against the best site of a small patch of glass, which has deep hollows and strained Si. They leave out additions across a Si–O bond, by a rule made after the first results. On quartz, the one crystal, r²SCAN+rVV10's error was 5%. None of those adsorbates had Se. In 76 adsorptions of molecules on silicon and, less often, its oxide and nitride, mostly weak ones, the mean differences from our values corrected to CCSD(T) were 8% (0.05 eV) for r²SCAN+rVV10, 10% for rev-vdW-DF2, 12% for ωB97M-V, 15% for RPBE-D3 and 17% for HSE06-D3. In 70 random cases, two searches that were at least as thorough as this one differed by over 0.05 eV in five (by up to 1.2 eV, or about 50%), and in a sixth only one of them found a minimum with the molecule whole. So a lower structure is missed in a few per cent or more. In 25 cases, 1.3 to 2 times the area moved the energy by 0.02 eV on average (1%), and 0.19 at most. In 27 cases on nine crystalline faces, a slab half as thick again moved it by 0.01 eV on average (1%) and 0.08 at most, but on rutile TiO₂(110) the thickness moved it by up to 0.3 eV (12%).", "adsorption_energy_eV": {"r²SCAN+rVV10": -0.27, "rev-vdW-DF2": -0.21, "RPBE-D3": -0.23, "HSE06-D3": -0.28, "ωB97M-V": -0.27}, "agreement": "The 5 functionals agree on the sign. They span 0.07 eV, or 26% of r²SCAN+rVV10's value.", "in_r²SCAN+rVV10": {"geometry": {"about": "A bond here is a distance within 0.4 Å of the sum of two covalent radii, or 0.3 Å with H.", "binding": "No atom of it is within bonding distance of the surface, and it has no ordinary hydrogen bond.", "pair_that_comes_nearest_to_a_bond_ang": {"adsorbate Se to surface O": 3.38}, "height_of_its_lowest_Se_over_the_outermost_O_ang": 2.3, "its_most_changed_bonds_free_and_adsorbed_ang": {"Se–H": [[1.463, 1.465], [1.463, 1.464]]}, "largest_move_in_the_slab_but_for_H_ang": {"O": 0.04}, "shortest_distance_to_its_periodic_images_ang": 11.12}, "parts_of_the_energy_eV": {"straining_the_slab": 0.01, "straining_the_adsorbate": 0.0, "joining_the_two_in_those_shapes": -0.28}, "rVV10's_term_within_the_whole_eV": -0.13, "bader_charges_e": {"net_on_the_adsorbate's_atoms": 0.03}, "dipole_of_the_free_adsorbate_debye": 0.66, "shift_of_the_vacuum_level_on_adsorption_eV": -0.06, "vibrations": {"about": "Harmonic and unscaled. The slab is fixed. Modes against the surface are rough, and those under 100 cm⁻¹ aren't listed.", "free_per_cm": [2440, 2426, 1061], "adsorbed_per_cm": [2435, 2419, 1056, 212, 147], "change_of_zero_point_energy_on_adsorption_eV": 0.03}, "other_relaxed_structures": [{"binding": "No atom of it is within bonding distance of the surface. It accepts 1 hydrogen bond.", "energy_from_the_same_zero_eV": -0.25}], "structure": {"about": "In Å, from the slab's nearest atom, with z along the outward normal.", "cell_ang": [[12.878, 0.0, 0.0], [-6.439, 11.153, 0.0], [0.0, 0.0, 26.0]], "adsorbate": ["Se -1.14 2.37 2.16", "H 0.19 2.05 2.69", "H -1.55 0.96 2.28"], "nearest_atoms_of_the_slab": ["H 0.00 0.00 0.00", "O -2.02 -0.40 -0.30", "H 1.27 1.96 -0.08", "O -3.66 1.76 -0.01", "H -0.92 4.74 0.01", "O 0.96 0.16 0.01", "H -3.33 3.52 -0.13", "H -2.43 -1.28 -0.14", "O 1.70 2.81 -0.30", "Si -2.74 0.86 -1.02", "O 0.03 4.96 -0.01", "O -2.92 4.39 -0.31", "O -1.49 1.74 -1.52", "H -4.62 1.57 -0.03"]}}, "orbital_levels_from_the_vacuum_eV": {"about": "A thin slab's edges differ from a thick crystal's, and may be those of either face. An empty level within 1.2 eV of the vacuum is left out.", "r²SCAN+rVV10": {"clean_slab_over_the_whole_zone": {"highest_filled": -8.37, "lowest_empty": -1.91}, "free_adsorbate": {"highest_filled": -6.19}, "with_the_adsorbate_on_the_mesh": {"highest_filled": -6.38, "lowest_empty": -1.85, "shares_of_those_on_the_adsorbate": [0.93, 0.02]}}, "HSE06": {"clean_slab_over_the_whole_zone": {"highest_filled": -9.29, "lowest_empty": -1.64}, "free_adsorbate": {"highest_filled": -6.74}, "with_the_adsorbate_on_the_mesh": {"highest_filled": -6.88, "lowest_empty": -1.6, "shares_of_those_on_the_adsorbate": [0.93, 0.04]}}}, "runs_below": "They are those on the slab with its adsorbate, and any that ran out of memory. The references' had like inputs, and are left out with their warnings. The first steps were stopped after six on purpose, which the DFT code can call a failure.", "run_times": ["search for poses with the learned potential PET-MAD-S 1.6.0 and D3 (150 atoms): 2,215 s on 16 vCPUs (AMD EPYC).", "r²SCAN+rVV10 first steps from several poses in the DFT code, 3 runs (150 atoms): 105 to 596 s each on 8 vCPUs (AMD EPYC, Intel Xeon).", "r²SCAN+rVV10 relaxation, 4 runs (150 atoms): 41 to 224 s each on 8 vCPUs (AMD EPYC, Intel Xeon).", "r²SCAN+rVV10 forces at displaced structures, for vibrations, in the DFT code (150 atoms): 371 s on 8 vCPUs (AMD EPYC).", "r²SCAN+rVV10 single point, 3 runs (150 atoms): 77 to 156 s each on 8 vCPUs (AMD EPYC).", "rev-vdW-DF2 and RPBE single points (150 atoms): 46 s on 8 vCPUs (Intel Xeon).", "HSE06 single point (150 atoms): 970 s on 8 vCPUs (Intel Xeon).", "ωB97M-V single point (150 atoms): 2,541 s on 8 vCPUs (Intel Xeon)."]}